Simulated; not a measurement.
{"step": "IrCl3* + Al* → IrCl2* + AlCl*", "covered_by": "Al*, 12 in the cell, or 11.6 a nm²", "face": "Ir(111)", "about": "Part of a network of reactions for the thermal atomic layer deposition of Ir on itself. The slab was cut from the crystal at rev-vdW-DF2's lattice (a = 3.859 Å), and is 11.1 Å thick, with its lowest 67% of atoms held. In rev-vdW-DF2's tests of this slab with Cl, CO and an adatom, a finer k-mesh than the energies' moved an energy of adsorption by up to 0.02 eV (1.0%), a wider cell (where the site was the same) by 0.05 eV (2.3%), and more held layers by 0.06 eV (2.9%), where the percentages are of those energies' mean size.", "method": "Plane-wave PAW DFT in our DFT code. rev-vdW-DF2 made the structures and vibrations, from starts that learned potentials proposed, and r²SCAN+rVV10, optB88-vdW and RPBE are single points on those structures. optB88-vdW is close kin to rev-vdW-DF2, so their agreement shows little. RPBE has no dispersion, so it binds large fragments too weakly, to the slab and to each other. A star marks what is adsorbed. Energies are electronic, with no zero-point energy unless they say so. PET-MAD ran with D3 dispersion. The slab is Ir96, with its lowest 64 atoms held, in a cell of 1.03 nm² by 32.5 Å, with a dipole correction. Its k-mesh is 2×2 shifted for structures and 3×3 shifted for energies, which are extrapolated from a Gaussian smearing of 0.2 eV. Each energy had a search for lower electronic states. rev-vdW-DF2's also tested for a magnet, and the other methods have spin only where it found one. In a bond or a structure the slab's atoms are marked (s) and the layer's (l), and z is from the slab's highest atom under the layer alone. Atoms count as bonded within 1.22 times the sum of their covalent radii plus 0.1 Å, and hollows of different stacking aren't told apart. Wavenumbers are with the slab held still, so by the reduced mass the stretch of a bond to one of its atoms is too low, by up to about half where that atom is much the lighter. The layer is held still too, so the stretch of a heavy atom's bond to one of its light atoms can be several times too low. The layer serves as the surface. Its atoms stay near their places in the lowest arrangement found in which all touch the slab, and none of the slab's moves by over about 1.8 Å. Each energy is taken against that layer alone. Whatever the equation names is added to the whole layer. Whether such a layer would form, or last at a process's temperature, isn't tested here. Each reactant and product is at its lowest found, in a cell of its own with the whole layer. But IrCl3* was sought by landing the free molecule, so a lower form may lie behind a barrier. A path may pass through such a form, and the values still count from the given one.", "the_layer_alone_in_rev-vdW-DF2": {"copies_by_their_bonds": {"Al to 3 Ir": 12}, "contacts_of_bonding_length_between_copies": {"Al–Al": 24}}, "search": "The learned potential PET-MAD began 36 scans and 80 guesses with the bonds half made, and refined the lowest.", "known_errors": ["Against 15 barriers of small molecules on Ru, Rh, Ir and NiAl, derived from measurements (three are those of functionals that match molecular beams, one of them RPBE), the mean absolute error was 0.41 eV (46% of the mean size) in rev-vdW-DF2, 0.50 (55%) in r²SCAN+rVV10, 0.35 (39%) in optB88-vdW and 0.16 (18%) in RPBE. On average rev-vdW-DF2 put the 7 from the gas 0.56 eV (77%) too low, the 5 splittings on the surface 0.29 eV (31%) too low and the 3 recombinations 0.28 eV (22%) too high. In rev-vdW-DF2, 29 differences between them of over 0.2 eV (0.87 on average) were 58% off, and 86% had the right sign. So rev-vdW-DF2 missed our pass mark (0.2 eV and 25%, with differences under 50% off and 85% right in sign). RPBE met it. Trends between faces are barely tested. No measured case had a halogen, a precursor or a large ligand, or was on Mo or a silicide.", "In all 26 whole reactions that were checked against tabulated enthalpies (of metal halides, carbonyls and RuO₄), all four methods put the way from the gaseous precursor to the film too far uphill, by a mean 1.6 to 1.9 eV a molecule (47% to 57% of the mean size). Their spread doesn't show this error, and how it's shared among the steps is unknown.", "That check is of clean faces. Among spectators only two values were checked, water's binding among O on Ru and CO's barrier to burning among O on Rh (with 0.44 of a layer, against the measured 0.5), and the mean absolute error was 0.18 eV (20% of the mean size) in rev-vdW-DF2, 0.33 (37%) in r²SCAN+rVV10, 0.18 (21%) in optB88-vdW and 0.27 (30%) in RPBE. These are too few for a pass.", "A lower arrangement may exist. A fragment that is no step's reactant has seldom had such a start.", "Of 161 random states and tops on covered faces, a search twice as long from another seed found one lower by over 0.1 eV for 29 (18%), by 1.12 eV at most, and only a higher one for 25. It found one for 1 of the 2 that had none.", "In 14 random cases with no spin in the narrower cells, VASP's r²SCAN+rVV10 gave the saddles' heights over their two ends within 0.008 eV of this program's on average (1.0% of their mean size), and 0.04 eV at worst."], "outcome": "Its barrier is unknown, which doesn't show that the step is slow. The search with the potential found no path from these reactants to these products.", "notes": ["The equation's Al* is a further atom on the whole layer, which is often bound more weakly than the layer's own, and its coverage isn't the layer's. Handing the same piece to the layer's own atoms is another step, the plain splitting."], "doubts": ["Some of these results are doubtful; see the notes after them."], "notes_on_the_results": {"doubts": ["In rev-vdW-DF2 3 of 4 starts of IrCl3* didn't stay as they were. The lowest of those became IrCl* + 2 Cl*, 1.77 eV below the given state, which may be short-lived.", "On PET-MAD 106 of 112 starts of IrCl3* broke up, so it may split as it lands. Its state is only the lowest that stayed whole.", "Al* moves an atom of the slab or the layer by 1.57 Å, so it doesn't simply lie on the face as that was cut."]}, "run_times": ["a search for a fragment's layers with the learned potential PET-MAD (116 atoms): 816 s on 16 vCPUs (AMD EPYC).", "anneals by molecular dynamics, and relaxations with a learned potential, and not DFT (108 atoms): 103 s on one shared H100.", "relaxations with a learned potential, and not DFT (108 atoms): 1 s on one shared H100.", "rev-vdW-DF2 relaxation of a slab in our DFT code, 4 runs (108 atoms): 67 to 76 s each on 16 vCPUs (AMD EPYC).", "rev-vdW-DF2 single point on a slab in our DFT code, with a search for lower electronic states (108 atoms): 500 s on 16 vCPUs (AMD EPYC).", "a search for a fragment's poses with the learned potential PET-MAD (112 atoms): 1,765 s on 16 vCPUs (Intel Xeon).", "a search for a step's saddles with the learned potential PET-MAD (113 atoms): 1,730 s on 16 vCPUs (AMD EPYC)."]}